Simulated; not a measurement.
{"formula": "Y5Sn3", "space_group": "P6_3/mcm", "property": "relaxed structure and ground state", "method": {"name": "BLYP", "program": "dft", "in_general": "The crystal is relaxed with density functional theory in a plane-wave PAW code, using BLYP, a GGA functional, with spin. DFT starts from a learned potential's guess (PET-MAD or PET-OMat) where that lies near the starting structure, and from the starting structure too where the guess goes far. A few collinear magnetic orders are tried wherever a moment survives, and the relaxation keeps the starting symmetry unless such an order lowers it. All this is at 0 K, for perfectly ordered crystals, without zero-point energy, spin–orbit coupling, a Hubbard U or long-range dispersion forces."}, "structure": {"cell": {"a": 9.06, "c": 6.712}, "sites": [["Y", "4d", "1/3", "2/3", 0], ["Y", "6g", 0.2386, 0, 0.25], ["Sn", "6g", 0.6068, 0, 0.25]], "relaxed_in": "BLYP", "starting_structure": "a measured one from the Crystallography Open Database", "before_relaxation": {"space_group": "P6_3/mcm", "cell": {"a": 8.902, "c": 6.536}, "sites": [["Y", "4d", "1/3", "2/3", 0], ["Y", "6g", 0.25, 0, 0.25], ["Sn", "6g", 0.61, 0, 0.25]]}}, "values": {"volume_Å3_per_atom": 29.82, "density_g_per_cm3": 5.57, "formation_energy_eV_per_atom": -0.683, "band_gap_eV": 0.0, "magnetic_order": "none"}, "measured": ["Measured at an unlisted temperature: a = 8.902 Å and c = 6.536 Å (Acta Chemica Scandinavica 18, 2394, 1964; COD 1527516). The relaxed volume is 6.4% larger. In the measured cell, the relaxed fractional coordinates put every atom within 0.11 Å of its measured place."], "notes_on_the_results": {"notes": ["Relaxed Y₅Sn₃: space group P6_3/mcm, 16 atoms in the primitive cell, 29.82 Å³ per atom, 5.57 g/cm³", "Neighbours: Y1 has 6 Sn at 3.25 Å and 8 Y (2 at 3.36 and 6 at 3.91 Å). Y2 has 5 Sn (2 at 3.11, 1 at 3.34 and 2 at 3.64 Å) and 10 Y (2 at 3.74, 4 at 3.91 and 4 at 3.99 Å). Sn has 9 Y at 3.11 to 3.64 Å. The shortest Sn–Sn distance is 3.87 Å.", "Formation energy: −0.683 eV per atom, from hcp Y (space group P6_3/mmc) and grey Sn (space group Fd-3m).", "Magnetism: no moments. No lower state came from starting with parallel or opposed spins.", "Band gap (BLYP): none, so it is a metal. The density of states at the Fermi level, averaged over about 0.1 eV, is 0.60 per eV per atom."]}, "run_times": {"this_calculation": ["BLYP single point, 9 runs (16 atoms): from 9 s (96 k-points, light settings) to 20 s (96 k-points, spin-polarised, light settings) on 4 vCPUs (AMD EPYC), summing to 2.3 min.", "BLYP single point, 2 runs (32 atoms, 48 k-points, spin-polarised, light settings): 16 to 34 s each on 16 vCPUs (AMD EPYC).", "BLYP relaxation (16 atoms, 150 k-points, 5 steps): 10 s on 16 vCPUs (AMD EPYC).", "BLYP single point with band energies (16 atoms, 150 k-points, bands at 68 k-points): 14 s on 16 vCPUs (AMD EPYC).", "Together these used 29 vCPU-minutes."]}}